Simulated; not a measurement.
{"formula": "Ca3Si2O7", "space_group": "P2_1/c", "property": "core-level shift in X-ray photoemission", "of": {"line": "Si 2p", "reference": "silicon, in space group 227"}, "method": {"name": "r²SCAN without spin–orbit coupling, with a core electron taken out of one atom in a supercell of 96 atoms, and the valence electrons relaxed (ΔSCF). Our own script subtracts the reference crystal's result", "program": "VASP 6.6.1, with our DFT code and pydefect 0.10.1 for a charged supercell's images", "known_error": "In our tests on 16 lines of oxides with a gap, 11 shifts were 0.4 to 1.5 eV above the measured ones, by 1.1 on average, and the others, which were Ti's and those of the narrow-gap Bi₂O₂Se, were up to 0.8 below them."}, "notes": ["The hole leaves the supercell charged. The screening part includes a correction of +0.68 eV for its periodic images, with the electrons' permittivity of 2.8 that our DFT code gives in r²SCAN.", "Where Si is bonded to oxygen or fluorine, as here, its line is less sure than usual. In our tests on oxides, a second code's shifts differed from VASP's by 0.3 to 0.5 eV.", "Counted from the valence band's top, as the known error's measurements of such crystals are too, a shift tells as much of that top as of the atom's charge. Counted from the Fermi level, as most spectra are, the line would lie higher by up to that top's real distance from the conduction band. The top is r²SCAN's, whose error differs between kinds of state, so a small shift between two crystals with unlike tops may be the functional's.", "The reference is counted from its valence band's top, so the shift is higher than it would be from its Fermi level, by up to its gap. The reference's hole is corrected for its periodic images, and that is subtracted with it.", "The sites of Si are numbered as the structure lists them, and a value without a site is the mean over its atoms.", "A positive shift is a higher binding energy than the reference's. The initial-state part is from the level's depth in the ground state, and the screening part is positive where the hole is screened less well than in the reference. Satellites, vibrations and surfaces are left out.", "The level's depth is from the crystal's own cell, and the screening part from two runs of the supercell with the same settings, with the hole and without. There the hole's atom is a species of its own, and the others may have softer PAW files.", "The reference was calculated at its measured structure.", "The remaining notes are on the crystal's structure and ground state.", "The gap in r²SCAN is typically 20 to 30% too narrow, by our tests."], "structure": {"cell": {"a": 7.858, "b": 8.89, "c": 10.559, "beta": 119.5}, "sites": [["Ca", "4e", 0.2094, 0.0751, 0.1684], ["Ca", "4e", 0.2849, 0.093, 0.8412], ["Ca", "4e", 0.2896, 0.5587, 0.0089], ["Si", "4e", 0.016, 0.2155, 0.4102], ["Si", "4e", 0.4325, 0.734, 0.296], ["O", "4e", 0.0266, 0.1036, 0.9015], ["O", "4e", 0.0671, 0.1629, 0.5729], ["O", "4e", 0.1567, 0.1415, 0.3568], ["O", "4e", 0.21, 0.6543, 0.2029], ["O", "4e", 0.4214, 0.602, 0.8571], ["O", "4e", 0.451, 0.1021, 0.089], ["O", "4e", 0.4924, 0.2392, 0.3217]], "relaxed_in": "r²SCAN", "starting_structure": "a measured one from the Crystallography Open Database"}, "values": {"binding_energy_from_the_valence_band_top_eV": 99.11, "binding_energy_shift_eV": 0.32, "initial_state_part_eV": -1.99, "screening_part_eV": 2.31, "binding_energy_from_the_valence_band_top_by_site_eV": {"Si1": 99.06, "Si2": 99.16}, "binding_energy_shift_by_site_eV": {"Si1": 0.27, "Si2": 0.37}, "initial_state_part_by_site_eV": {"Si1": -2.04, "Si2": -1.95}, "screening_part_by_site_eV": {"Si1": 2.3, "Si2": 2.32}, "counted_from": "the valence band's top", "reference_counted_from": "the valence band's top"}, "ground_state": {"method": "r²SCAN", "program": "our DFT code", "energy_above_hull_meV_per_atom": 5, "magnetic_order": "none"}, "run_times": {"this_property": ["Our DFT code, r²SCAN DFPT permittivity and Born charges with their ground state (48 atoms, 16 k-points, further k-points of its own for the field's response): 93 s on 16 vCPUs (AMD EPYC).", "Our DFT code, r²SCAN DFPT permittivity and Born charges with their ground state (2 atoms, 9×9×9 k-mesh, 9×9×9 k-mesh for the density and further k-points of its own for the field's response): 3 s on 4 vCPUs (AMD EPYC).", "pydefect, image-charge correction, 2 runs: 1 to 2 s each on 4 vCPUs.", "Its runs, timed or not, include those on its reference."]}}